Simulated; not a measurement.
{"formula": "MgNb2O6", "space_group": "Pbcn", "property": "pair of antisites", "of": {"defect": "Mg and Nb on each other's sites", "charge": 0}, "method": {"name": "r²SCAN supercell, relaxed in a fixed cell", "program": "dft", "known_error": "It wasn't checked against measurement; in seven tests a larger cell changed it by up to 0.34 eV, and may change it by more where the two atoms aren't neighbours or leave their sites."}, "notes": ["Two nearby atoms of unlike elements, from among Mg and Nb, were exchanged in a supercell of 144 atoms that repeats every 11.4 Å, and all atoms were relaxed in the fixed cell.", "Only the neutral defect was calculated, though in a crystal with a gap a charged one may cost less.", "The remaining notes are on the crystal's structure and ground state.", "In a wide-gap oxide of Ti, V, Nb, Ta, Mo or W, the gap in r²SCAN is typically 0 to 15% below the measured edge of absorption, by our tests."], "structure": {"cell": {"a": 14.218, "b": 5.716, "c": 5.028}, "sites": [["Mg", "4c", 0, 0.1655, 0.25], ["Nb", "8d", 0.1597, 0.3161, 0.748], ["O", "8d", 0.0793, 0.1154, 0.5904], ["O", "8d", 0.0958, 0.3948, 0.0714], ["O", "8d", 0.2444, 0.375, 0.4202]], "relaxed_in": "r²SCAN", "starting_structure": "a measured one from the Crystallography Open Database"}, "values": {"energy_to_exchange_two_nearby_atoms_eV": 1.36}, "ground_state": {"method": "r²SCAN", "program": "dft", "energy_above_hull_meV_per_atom": 0, "magnetic_order": "none"}, "notes_on_the_results": {"notes": ["The cheapest pair is Mg–Nb (3.49 Å), whose exchange takes 1.36 eV.", "The mean distance to the atoms that were nearest to each site goes from 2.09 to 2.02 Å with Nb on Mg's site (6 O, which end at 1.79 to 2.17 Å) and from 1.89 to 2.05 Å with Mg on Nb's site (3 O).", "The crystal's gap in r²SCAN is 4.11 eV, and the swap leaves 4.0 empty states in it, about 3.7 eV above the valence band. Further empty levels lie down to about 0.2 eV under the conduction band, and its filled levels lie up to about 0.2 eV above the valence band.", "A learned potential (PET-OMat) gave DFT its first guesses, and found no other low minimum by pushing the atoms around this pair, leaving aside any in which it goes back. Also relaxed: Mg–Nb (3.57 Å), 0.21 eV higher; Mg–Nb (3.50 Å), 1.01 eV higher. A further pair was relaxed only with that potential, which puts Mg–Nb (3.73 Å) higher, though it can misrank them."]}, "run_times": {"this_property": ["Choice of a supercell: 2 s on 16 vCPUs (AMD EPYC).", "The learned potential PET-OMat, relaxations of a supercell with an antisite pair (144 atoms, 4 defect positions): 2.5 min on 16 vCPUs (Intel Xeon).", "r²SCAN relaxation in a fixed cell, 4 runs (144 atoms, 4 k-points): from 47 s (6 steps) to 72 s (8 steps) on 16 vCPUs (AMD EPYC), summing to 3.8 min.", "r²SCAN single point, 8 runs: from 17 s (36 atoms, 64 k-points) to 1.9 min (144 atoms, 16 k-points) on 16 vCPUs, summing to 9.8 min.", "r²SCAN single point (36 atoms, 16 k-points): 13 s on 4 vCPUs (AMD EPYC).", "Together these used 4.3 vCPU-hours.", "Its runs, timed or not, include those on the perfect crystal."]}}